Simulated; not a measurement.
{"reaction": "W(CO)5(NH3) → W(CO)4(NH3) + CO", "what": "Loss of CO from amminepentacarbonyltungsten as a neutral molecule, in the gas", "ligands": {"CO": "carbonyl", "NH3": "ammine"}, "about": "Each species is calculated as one uncharged molecule in vacuum, in its lowest form found, whatever its form in a real solid, liquid or vapour. Molecules are chosen to fill series, and some have never been made.", "series": ["Loss of CO from M(CO)5(NH3) as a neutral molecule, in the gas", "Loss of CO from W(CO)5Z (Z neutral) as a neutral molecule, in the gas"], "method": {"program": "The DFT code, in Gaussian basis sets, with all electrons and scalar relativity (X2C).", "structures": "Shapes, conformers and spins were searched with the learned potential OrbMol-v2. The lowest few of each spin were then relaxed in PBE0-D3(BJ), which also gave the harmonic vibrations. That used x2c-TZVPPall on C and H, and the energies' basis on other atoms.", "energies": "Single points on those structures, each with a search for lower electronic states, in x2c-TZVPPall (quadruple zeta from K on) with added diffuse functions, and with no counterpoise correction. Open shells are unrestricted, and so is a singlet where that lowers it. Each species has the spin that is lowest in ωB97M-V, which is the main method. ωB97M(2) is a double hybrid. Its second-order term can fail badly for a partly filled d shell, above all in the first row.", "CCSD(T)": "On restricted Hartree–Fock orbitals, in x2c-TZVPPall, plus MP2's change on going to x2c-QZVPPall with added diffuse functions. Hf to Hg instead have cc-pwCVTZ-PP and cc-pwCVQZ-PP, with core potentials. The valence is correlated, with any shells just under it, and the rest is frozen. It isn't extrapolated to a complete basis.", "thermal_terms": "An ideal gas at 1 bar, of rigid rotors with PBE0-D3(BJ)'s unscaled harmonic vibrations. The entropy of modes under about 100 cm⁻¹ is damped by Grimme's formula. Only one conformer counts, so entropies and free energies of floppy molecules are rough. All the methods share these terms, and the spin–orbit shift.", "charges_and_bond_orders": "Intrinsic charges and spin populations come from the DFT code's own form of intrinsic atomic orbitals, and bond orders are Wiberg–Mayer indices in similar orbitals.", "spin_orbit_coupling": "Its shift is that of self-consistent two-component PBE0, in a triple-zeta basis with spin–orbit core potentials on heavy atoms. A light degenerate radical has its first-order lowering instead, and a free F, Cl or Br atom has its hydride's shift plus that lowering (an atom's from the DFT code's built-in PBE atom)."}, "check_against_measurements": "On 25 measured binding enthalpies of neutral ligands (mostly CO on transition metals, and amines and ethers on group 13), ωB97M-V is off by a mean of 13 kJ/mol (12%), and misses the marks that were set beforehand. Its changes between like molecules are 52% off, and 23 of the 27 clear ones have the right sign. The other methods' mean errors are PBE0-D3(BJ) 14% (a miss), r²SCAN-D4 17% (a miss), ωB97M(2) 27% (a miss), CCSD(T) 9.9% on 18. CCSD(T)'s leaves out 2 cases with a free Cu atom or opposed spins, withheld by a rule made after this check showed that such values can be far off.", "check_of_the_search": "Of 139 random reactions that were searched again, with 2.5 times the effort and other random starts, 0 of 263 species and 2 of 32 saddles came out over 4 kJ/mol lower. The largest fall in a barrier was 41 kJ/mol (13%). The reaction enthalpies moved by a mean of 0.1 kJ/mol (0.04%). That leaves out 1 whose repeat hadn't ended.", "products_less_reactants": {"enthalpy_at_298_K_kJ_per_mol": {"ωB97M-V": 166.3, "PBE0-D3(BJ)": 186.2, "r²SCAN-D4": 191.2, "ωB97M(2)": 177.5, "CCSD(T)": 165.4}, "agreement": "The 5 values agree on its sign. They span 26 kJ/mol, or 16% of ωB97M-V's.", "its_parts_kJ_per_mol": {"ωB97M-V electronic energy": 173.6, "spin–orbit shift": -0.7, "PBE0-D3(BJ) zero-point energy": -9.0, "heating to 298 K": 2.4}, "PBE0-D3(BJ)_entropy_at_298_K_J_per_mol_K": 164, "ωB97M-V_Gibbs_energy_at_1_bar_kJ_per_mol": {"298 K": 118, "500 K": 83, "700 K": 50}, "D3(BJ)_dispersion's_part_of_PBE0's_value_kJ_per_mol": 10.5}, "the_broken_bond_in_PBE0-D3(BJ)": {"ligand": "CO", "distances_Å": {"W–C": 2.036}, "bond_order": 0.87, "relaxed_force_constant_N_per_m": 245, "ligand's_intrinsic_charge_e": -0.09, "ligand's_Bader_charge_e": -0.32, "electronic_energy_to_part_the_unrelaxed_fragments_kJ_per_mol": 225, "their_relaxation_afterwards_kJ_per_mol": {"the rest": -29, "the ligand": -2}}, "ceilings_on_the_rate": {"method": "A rough ceiling, as no path was searched: the equilibrium constant, times the rate at which the two products would rejoin if every collision of hard spheres 5 Å across did so, and at most kT/h. A barrier to rejoining, a change of spin or the need to line up makes the real rate lower, perhaps by powers of ten. It's the forward rate alone, in the high-pressure limit, so a small molecule at a reactor's pressure can be far slower, and a surface far faster. The rates aren't checked against measurements, and an error of 10 kJ/mol changes one 8-fold at 300 °C. The methods share their entropies, whose error can be tenfold too, and isn't in the spread.", "200 °C": {"log10_of_the_rate_per_s": {"ωB97M-V": 0.2, "PBE0-D3(BJ)": -2.0, "r²SCAN-D4": -2.6, "ωB97M(2)": -1.1, "CCSD(T)": 0.3}, "spread_across_methods_in_powers_of_ten": 2.9, "in_ωB97M-V": {"set_by": "the products' parting", "ΔH_kJ_per_mol": 165, "log10_of_the_prefactor_of_exp(−ΔH/RT)_per_s": 18.4}}, "300 °C": {"log10_of_the_rate_per_s": {"ωB97M-V": 3.3, "PBE0-D3(BJ)": 1.5, "r²SCAN-D4": 1.1, "ωB97M(2)": 2.3, "CCSD(T)": 3.4}, "spread_across_methods_in_powers_of_ten": 2.4, "in_ωB97M-V": {"set_by": "the products' parting", "ΔH_kJ_per_mol": 164, "log10_of_the_prefactor_of_exp(−ΔH/RT)_per_s": 18.3}}, "400 °C": {"log10_of_the_rate_per_s": {"ωB97M-V": 5.6, "PBE0-D3(BJ)": 4.0, "r²SCAN-D4": 3.6, "ωB97M(2)": 4.7, "CCSD(T)": 5.6}, "spread_across_methods_in_powers_of_ten": 2.0, "in_ωB97M-V": {"set_by": "the products' parting", "ΔH_kJ_per_mol": 163, "log10_of_the_prefactor_of_exp(−ΔH/RT)_per_s": 18.2}}}, "species": [{"species": "W(CO)5(NH3)", "name": "amminepentacarbonyltungsten", "formula": "C5H3NO5W", "spin": "singlet", "spins_tried": ["singlet", "triplet", "quintet"], "starts_relaxed": {"by the learned potential": 28, "by DFT, until clearly higher": 3}, "in_PBE0-D3(BJ)": {"bonds_to_the_centre": [{"ligand": "CO", "count": 4, "distances_Å": {"W–C": 2.035}, "bond_order": 0.87, "relaxed_force_constant_N_per_m": 246, "ligand's_intrinsic_charge_e": -0.09}, {"ligand": "CO", "count": 1, "distances_Å": {"W–C": 1.971}, "bond_order": 1.08, "relaxed_force_constant_N_per_m": 338, "ligand's_intrinsic_charge_e": -0.09}, {"ligand": "NH3", "count": 1, "distances_Å": {"W–N": 2.329}, "bond_order": 0.32, "relaxed_force_constant_N_per_m": 117, "ligand's_intrinsic_charge_e": 0.22}], "angles_degrees": {"C–W–C": [89, 90, 177], "C–W–N": [91, 92, 180]}, "centre's_charge_e": {"intrinsic": 0.23, "Bader": 1.54}, "dipole_moment_D": 6.66, "highest_filled_level_eV": -6.26, "orbital_gap_eV": 4.15, "zero_point_energy_kJ_per_mol": 212.3, "entropy_at_298_K_J_per_mol_K": 503, "strongest_harmonic_infrared_bands_[cm⁻¹,km/mol]": [[396, 130], [636, 89], [1242, 134], [2043, 6064], [3621, 74]], "atoms_Å": "W 0.000 0.000 0.000; C -0.900 -0.137 -1.820; O -1.362 -0.203 -2.864; C 1.684 0.445 -0.923; O 2.666 0.705 -1.459; C -0.434 1.988 0.060; O -0.633 3.113 0.066; C 0.988 0.155 1.773; O 1.588 0.252 2.742; C 0.515 -1.965 -0.118; O 0.846 -3.056 -0.211; N -1.983 -0.518 1.106; H -1.934 -1.417 1.568; H -2.201 0.168 1.818; H -2.775 -0.552 0.476"}}, {"species": "W(CO)4(NH3)", "name": "amminetetracarbonyltungsten", "formula": "C4H3NO4W", "spin": "singlet", "spins_tried": ["singlet", "triplet", "quintet"], "starts_relaxed": {"by the learned potential": 42, "by DFT, until clearly higher": 7}, "in_PBE0-D3(BJ)": {"bonds_to_the_centre": [{"ligand": "CO", "count": 1, "distances_Å": {"W–C": 1.951}, "bond_order": 1.17, "relaxed_force_constant_N_per_m": 344, "ligand's_intrinsic_charge_e": -0.11}, {"ligand": "CO", "count": 2, "distances_Å": {"W–C": 2.023}, "bond_order": 0.92, "relaxed_force_constant_N_per_m": 250, "ligand's_intrinsic_charge_e": -0.12}, {"ligand": "CO", "count": 1, "distances_Å": {"W–C": 1.915}, "bond_order": 1.35, "relaxed_force_constant_N_per_m": 392, "ligand's_intrinsic_charge_e": -0.11}, {"ligand": "NH3", "count": 1, "distances_Å": {"W–N": 2.299}, "bond_order": 0.32, "relaxed_force_constant_N_per_m": 115, "ligand's_intrinsic_charge_e": 0.2}], "angles_degrees": {"C–W–C": [86, 87, 172], "C–W–N": [93, 95, 113, 161]}, "centre's_charge_e": {"intrinsic": 0.27, "Bader": 1.43}, "dipole_moment_D": 8.76, "highest_filled_level_eV": -5.94, "orbital_gap_eV": 3.48, "zero_point_energy_kJ_per_mol": 189.8, "entropy_at_298_K_J_per_mol_K": 469, "strongest_harmonic_infrared_bands_[cm⁻¹,km/mol]": [[404, 78], [1242, 166], [1994, 1328], [2021, 3337], [2136, 144]], "atoms_Å": "W 0.000 0.000 0.000; C -1.326 0.886 -1.123; O -2.131 1.407 -1.762; C 0.654 1.852 0.485; O 1.012 2.928 0.650; C -0.694 -1.741 -0.759; O -1.090 -2.675 -1.292; C 1.163 0.091 -1.518; O 1.889 0.131 -2.417; N 0.966 -1.017 1.822; H 1.579 -0.414 2.357; H 1.529 -1.784 1.471; H 0.300 -1.425 2.470"}}, {"species": "CO", "name": "carbon monoxide", "formula": "CO", "smiles": "[C-]#[O+]", "spin": "singlet"}], "run_times": ["search over shapes, conformers and spins, with the learned potential OrbMol-v2, 3 runs (2 to 15 atoms): 11 to 110 s each on 4 vCPUs (AMD EPYC, Intel Xeon).", "PBE0-D3(BJ) relaxations and vibrations, in the DFT code, 2 runs (13 to 15 atoms): 1,375 to 1,405 s each on 8 vCPUs (AMD EPYC).", "single points in four functionals, with PBE0's charges and bond orders, in the DFT code, 2 runs (13 to 15 atoms): 266 to 317 s each on 8 vCPUs (AMD EPYC).", "PBE0-D3(BJ) relaxations and vibrations, in the DFT code (2 atoms): 6 s on 4 vCPUs (AMD EPYC).", "single points in four functionals, with PBE0's charges and bond orders, in the DFT code (2 atoms): 9 s on 4 vCPUs (AMD EPYC).", "PBE0 single points without and with spin–orbit coupling, in the DFT code, 2 runs (13 to 15 atoms): 16 to 22 s each on 8 vCPUs (AMD EPYC).", "CCSD(T) in a triple-zeta basis, and MP2 in a quadruple-zeta one, in the DFT code (15 atoms): 797 s on 32 vCPUs (AMD EPYC).", "CCSD(T) in a triple-zeta basis, and MP2 in a quadruple-zeta one, in the DFT code (13 atoms): 679 s on 16 vCPUs (AMD EPYC).", "PBE0 single points without and with spin–orbit coupling, in the DFT code (2 atoms): 3 s on 4 vCPUs (AMD EPYC).", "CCSD(T) in a triple-zeta basis, and MP2 in a quadruple-zeta one, in the DFT code (2 atoms): 3 s on 4 vCPUs (AMD EPYC).", "PBE0-D3(BJ) single points of the two unrelaxed fragments, in the DFT code (13 atoms): 34 s on 8 vCPUs (AMD EPYC)."]}